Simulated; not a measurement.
{"formula": "V4CrAl3", "space_group": "Pmmn", "property": "altermagnetism and spin splitting", "method": {"name": "r²SCAN", "program": "dft", "known_error": "Its classing of a given order agreed with a second analysis for all 137 antiferromagnets in our tests, so it is as sure as the calculated order and structure."}, "notes": ["In the calculated order, spins are opposed in all of the V1–V3 pairs at 2.51 Å and in all of the V3–V3 pairs at 2.55 Å. An element's sites are numbered as they come in the structure. The real crystal's pattern can be another.", "The remaining notes are on the crystal's structure and ground state.", "r²SCAN puts the magnetic metals Cr, Fe and Co too low in energy beside many of their compounds, so one that has been made can seem unstable, most of all where that element is among its competing phases.", "r²SCAN can give a metal moments that are too large, or that the real one lacks, and can choose the wrong order."], "values": {"is_altermagnet": false, "largest_spin_moment_within_a_sphere_μB": 2.64}, "structure": {"origin_choice": 2, "cell": {"a": 4.429, "b": 8.839, "c": 5.845}, "sites": [["V", "2a", 0.25, 0.25, 0.118], ["V", "2b", 0.25, 0.75, 0.1103], ["V", "4e", 0.25, 0.0086, 0.8931], ["Cr", "2a", 0.25, 0.25, 0.6252], ["Al", "2b", 0.25, 0.75, 0.6365], ["Al", "4e", 0.25, -0.0014, 0.3655]], "relaxed_in": "r²SCAN", "starting_structure": "a calculated one from the Alexandria database"}, "ground_state": {"method": "r²SCAN", "program": "dft", "energy_above_hull_meV_per_atom": 119, "magnetic_order": "antiferromagnetic"}, "notes_on_the_results": {"notes": ["It isn't an altermagnet, since a translation takes one spin's atoms to the other's, which makes the two spins' bands the same at every k-point. None of the orders that were searched is one."]}}